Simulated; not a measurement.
{"formula": "K3UGe2O8", "space_group": "P-3m1", "property": "effective masses", "method": {"name": "r²SCAN+U without spin–orbit coupling or phonons, as the bare bands' conductivity masses, averaged over each edge's carriers at 300 K", "program": "The DFT code and BoltzTraP2 26.3.1"}, "notes": ["A carrier's mass is the harmonic mean over directions.", "The distance to the next band is the least at one k-point, among the states within 0.1 eV of the edge.", "The masses are averaged over magnetic domains.", "The moments are held in their order, which a real crystal may have lost at 300 K. Another order, even of nearly the same energy, can halve or double a heavy mass.", "Values are capped at 50 mₑ. A heavier mass is only rough, and the interpolation's noise can make it far too light.", "These masses can depend strongly on the U, and with the same U two codes differed by a quarter in one of our tests. Real carriers in such a crystal may hop as small polarons, which are left out.", "In reality an actinide's 5f bands are much changed by spin–orbit coupling and by correlation, which are left out, so the figures for any edge that is made of them are only a rough guide.", "The remaining notes are on the crystal's structure and ground state.", "The ground state's moments on uranium are the spins alone, without the orbital moments that spin–orbit coupling brings. The real moments on uranium, and their order, may be quite different, or they may vanish.", "In our tests on UO₂, CeO₂ and CeF₃, the gap in r²SCAN+U was about 1 to 3 eV too narrow (against the measured gaps in Chen and Kaltsoyannis, J. Phys. Chem. C 126, 11426, 2022; Lukens et al., Chemical Science, 2023; and Itoh et al., Journal of Luminescence, 2009).", "With spin–orbit coupling a gap in r²SCAN+U is usually too narrow, so it needn't be nearer the real one than the gap without.", "r²SCAN+U can choose the wrong magnetic order, or give one to a crystal that really has none."], "caution": "Some of these results are doubtful; see the notes after them.", "structure": {"cell": {"a": 5.838, "c": 7.615}, "sites": [["K", "1a", 0, 0, 0], ["K", "2d", "1/3", "2/3", 0.3063], ["U", "1b", 0, 0, 0.5], ["Ge", "2d", "1/3", "2/3", 0.7638], ["O", "2d", "1/3", "2/3", 0.9835], ["O", "6i", 0.1729, 0.8271, 0.6631]], "relaxed_in": "r²SCAN+U (U = 1 eV on uranium)", "starting_structure": "a calculated one from the Alexandria database"}, "values": {"electron_mass_mₑ": 3.3, "electron_masses_by_direction_mₑ": {"in the ab plane": 2.2, "along c": "over 50"}, "electron_density_of_states_mass_mₑ": 6.3, "effective_density_of_conduction_states_at_300_K_per_cm3": 4e+20, "distance_to_the_next_conduction_band_of_its_spin_eV": 0.1, "hole_mass_mₑ": 25, "hole_masses_by_direction_mₑ": {"in the ab plane": 23, "along c": 30}, "hole_density_of_states_mass_mₑ": 25, "effective_density_of_valence_states_at_300_K_per_cm3": 3.2e+21, "distance_to_the_next_valence_band_of_its_spin_eV": 0.0}, "ground_state": {"method": "r²SCAN+U", "program": "dft", "energy_above_hull_meV_per_atom": 51, "magnetic_order": "antiferromagnetic", "kind_of_order_is_decided_in_this_method": false}, "notes_on_the_results": {"notes": ["Electrons: 2.19 mₑ in the ab plane and 810 along c, with a harmonic mean of 3.28. Their density-of-states mass, with all bands and valleys, is 6.34 mₑ. At the edge's own wavevector, the next band of its spin lies 0.19 eV higher. Among the states within 0.1 eV of the edge, that vertical distance falls to about 0.10 eV.", "The magnetic cell is twice as large as the crystal's primitive cell. That folds the bands, so the next band can be the same one, brought from another wavevector.", "A check of the slopes at some points suggests that the interpolation makes the holes about 12% too heavy.", "The remaining notes are on the crystal's structure and ground state.", "The magnetic order is undecided, since the lowest states are too close to rank with confidence.", "The gap depends on the order: in r²SCAN+U and on the same k-points, another state, with a net moment of 1.0 μB per formula unit, has a gap that is 0.09 eV narrower."], "on_the_method": {"known_error": "We have no test on magnets or on bands as narrow as its electrons' and holes', whose masses depend strongly on the functional and the U, and whose real carriers often hop as small polarons."}}, "run_times": {"this_property": ["r²SCAN+U single point with band energies, 6 runs (28 atoms, 120 k-points, spin-polarised): from 40 s (bands at 39 k-points) to 1.8 min (bands at 320 k-points) on 16 vCPUs, summing to 8.3 min.", "BoltzTraP2, band interpolation and Boltzmann transport (28 atoms, 30 bands, 527 irreducible k-points): 7 s on 4 vCPUs (AMD EPYC).", "Together these used 2.2 vCPU-hours."]}}